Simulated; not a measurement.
{"formula": "CaRhSi4", "space_group": "C2/m", "property": "orbital make-up of the electronic states", "method": {"name": "r²SCAN, with Löwdin's projections of the states", "program": "our DFT code", "known_error": "In our tests on 61 crystals, our DFT code and VASP agreed within 0.05 eV on a centre and 1 point on a share nine times in ten, but another choice of orbitals often changes a share by 10 to 60% of itself, and typically moves a centre by 0.1 eV, or by 0.3 for an early metal's d and 0.7 for a metal's p."}, "notes": ["Our DFT code projects the states on free atoms' orbitals, made orthogonal by Löwdin's method, and our own script averages over energy, so counts and shares are approximate.", "A shell's centre is the mean energy of the middle 80% of its filled states, over all its element's atoms, and its marks are the means around their 10% and 90% points. Its count includes its share of the bonds, so a formally empty shell has one too.", "Energies are from the Fermi level, and states are counted down to −12 eV, or −17 for Si 3p. A shell may have gaps between its marks, so its centre is a mean and needn't be a level. Weight in a distant band can pull a mark far out, and the centre too.", "Densities of states are of both spins, and are converged to about 5%, except beside narrow peaks and in dips. Those at the Fermi level are averaged over about 0.1 eV, so beside a steep edge they take in its tail.", "The rest of the states lies in shells that aren't named, such as most elements' outer s, or in no orbital, as between the atoms. Most metals' empty p shells aren't projected on, so their neighbours' counts and shares take in part of that weight.", "The empty d shell of Ca is projected on for the shares, and not for the counts.", "The d shell of Ca is wide enough to take in part of the neighbours' states, so its weight at the Fermi level can be too high."], "values": {"filled_shells": {"Rh 4d": {"electrons_per_atom": 8.5, "centre_eV": -3.4, "lower_mark_eV": -5.5, "upper_mark_eV": -1.5}, "Si 3p": {"electrons_per_atom": 2.9, "centre_eV": -4.07, "lower_mark_eV": -9.1, "upper_mark_eV": -1.0}}, "states_at_the_fermi_level_per_eV_per_atom": 0.3, "mean_states_per_eV_per_atom_in_ranges_from_the_fermi_level": {"−1.5 to 0 eV": 0.35, "−0.3 to 0 eV": 0.33, "0 to 0.3 eV": 0.27, "0 to 1.5 eV": 0.26}, "shares_at_the_fermi_level_percent": {"Si 3p": 54, "Rh 4d": 19, "Ca 3d": 10, "the rest": 17}, "states_at_the_fermi_level_per_eV_per_atom_of_its_element": {"Ca 3d": 0.18, "Rh 4d": 0.35, "Si 3p": 0.24}}, "structure": {"cell": {"a": 10.105, "b": 5.762, "c": 8.239, "beta": 117.3}, "sites": [["Ca", "4i", 0.1858, 0, 0.7869], ["Rh", "4i", 0.4636, 0, 0.1947], ["Si", "4g", 0, 0.229, 0], ["Si", "4i", 0.2321, 0, 0.1933], ["Si", "8j", 0.1328, 0.2118, 0.3723]], "relaxed_in": "r²SCAN", "starting_structure": "a calculated one from the Alexandria database"}, "ground_state": {"method": "r²SCAN", "program": "our DFT code", "energy_above_hull_meV_per_atom": 78, "magnetic_order": "none"}, "notes_on_the_results": {"notes": ["Within 1.5 eV of the Fermi level the density of states, per eV and atom and averaged over about 0.1 eV, is highest (0.55) at the lower end of that range. Within 1.5 eV of the Fermi level it is lowest (0.12) at +0.60 eV."]}, "run_times": {"this_property": ["Our DFT code, r²SCAN single point with density of states, 2 runs (12 atoms, 8×8×8 k-mesh, 14×14×14 k-mesh for the density of states): 56 to 64 s each on 16 vCPUs (AMD EPYC).", "Of these, the runs added for the analysis of the shells (methods run: r²SCAN) used 15 vCPU-minutes.", "Of these, the runs added for the analysis of the Fermi level (methods run: r²SCAN) used 17 vCPU-minutes.", "A calculation may also rest on runs that weren't added for it."]}}